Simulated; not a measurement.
{"subject": "Diffusion of one S adatom on bare CoSi₂(111), ending in a Si–Co–Si trilayer", "series": ["Adatoms on bare CoSi₂(111), ending in a Si–Co–Si trilayer, in which the adatom changes", "S adatoms on bare faces of compounds and semiconductors, in which the substrate changes"], "substrate": "The cell has Co₂₇Si₅₄ and one adatom, in 11.26 × 11.26 Å at 120°, and is 23.1 Å high. The slab was cut from the bulk crystal, with 3 Si–Co–Si trilayers. The lowest is held at the bulk's places. Its lattice constants are r²SCAN+rVV10's. The clean slab was relaxed in each semilocal method, also from one random shake, which found nothing lower by over 0.02 eV.", "method": {"r²SCAN+rVV10": "Plane-wave PAW in the DFT code, with a cutoff of 510 eV (the middle of a smooth one), 3 × 3 k-points centred on Γ, Gaussian smearing of 0.15 eV extrapolated to zero, and a dipole correction. Sites and saddles were run without spin, unless a test of each found a lower magnetic state. Each site and saddle is converged to 0.03 eV/Å on DFT's own forces, and each saddle's DFT curvature along its path is negative or nearly zero, unless a doubt says otherwise. Forces had an SCF tolerance of 1e-6 eV an atom, which is looser than the default. Each energy had the default, and the program's search for lower electronic states.", "rev-vdW-DF2": "Converged in the same way in the same cell, with a cutoff of 420 eV. Its points began at r²SCAN+rVV10's, and it had no search of its own for other sites or paths.", "RPBE": "Converged in the same way in the same cell, with a cutoff of 420 eV. Its points began at r²SCAN+rVV10's, and it had no search of its own for other sites or paths.", "search": "The learned potential PET-OMat-S v1.0.0, corrected to this case's 21 r²SCAN+rVV10 points, proposed the structures. From 7 unlike places it found 3 sites and traced 3 paths between sites. Exchange with the surface's atoms isn't covered. Every energy here is DFT's, but which sites a saddle joins, and the stability of each point in other directions, rest on that corrected potential.", "left_out": "The energies have no zero-point or thermal part, and no spin–orbit coupling. The cell is neutral, and the surface has no defects but those named."}, "known_errors": ["Against 87 measured barriers on flat faces, mostly of metals, r²SCAN+rVV10's median error is 26% (0.08 eV), more often too high than too low, which misses our mark of 20%. Between cases that share an adatom or a substrate and differ by over 0.1 eV, it has the right order in 169 of 186 pairs, with a mean error of 47% of the mean difference. The measurements have errors too, and those of different laboratories sometimes differ severalfold. Only 9 of them aren't on metals (Ge(001), Si(001), TiO2(110), graphene), and there the median error is 31% (0.09 eV), or 26% in PBEsol.", "Against 26 measured adsorption energies of metal atoms, nearly all on metals, r²SCAN+rVV10's median error is 26% (0.53 eV; always guessing the measured median gives 15%), and it binds too strongly in 21. That misses our mark of 10%.", "A harder search from other starts, begun on another potential, was made for 19 random cases of this sort (4 slower ones, on the less symmetric faces above all, had not ended, and may do worse). It changed 1 of 18 barriers by over 0.03 eV (+0.12 eV), and 3 more had a value in only one of the searches. Rearranged structures are only met by chance, and it met one over 0.1 eV below the usual search's lowest in 4 of those cases. In one its lowest site was 0.1 eV (3%) lower.", "Thicker or wider slabs of this sort weren't tried with an adatom."], "meanings": "An adsorption energy is from the clean slab and the free atom, and is negative where the atom binds. A barrier for hopping is the highest saddle on the lowest route that was found from the adatom's lowest site to a copy of it, less that site's energy. A structure counts as rearranged, and not as a site, if an atom of the slab has left its place, or if the adatom lies over 2 Å below where it would touch the slab from above (by covalent radii).", "energies_eV": {"barrier for hopping, in the easiest direction": {"r²SCAN+rVV10": 0.242, "rev-vdW-DF2": 0.373, "RPBE": 0.395}, "adsorption energy": {"r²SCAN+rVV10": -4.457, "rev-vdW-DF2": -4.379, "RPBE": -3.893}}, "agreement_between_methods": ["The barrier for hopping spans 0.153 eV among these 3 methods, or 45% of their mean size.", "The adsorption energy spans 0.564 eV among these 3 methods, or 13% of their mean size.", "They agree on the sign of each energy that more than one of them gives."], "rates_per_second": {"about": "At 25, 100, 250 and 400 °C, for crossing one copy of that saddle from the site that its barrier counts from, by transition-state theory with no tunnelling or recrossing. Every method takes r²SCAN+rVV10's prefactors, which treat the adatom alone, on a held slab, as a quantum harmonic oscillator. The prefactors haven't been checked against measurements, and an error of 0.1 eV in a barrier changes a rate 49-fold at 25 °C and 5.6-fold at 400 °C.", "hopping, in the easiest direction": {"prefactor": "3.4e12, 3.5e12, 3.5e12, 3.5e12 (from vibrations of 4.1, 4.9 and 9.7 THz at the site, and 4.6 and 12.0 THz across the saddle)", "r²SCAN+rVV10": "2.8e8, 1.9e9, 1.6e10, 5.4e10", "rev-vdW-DF2": "1.7e6, 3.2e7, 8.9e8, 5.6e9", "RPBE": "7.2e5, 1.6e7, 5.5e8, 3.9e9", "fastest_over_slowest": "3.9e2, 1.2e2, 30, 14"}}, "routes_in_r²SCAN+rVV10": {"barrier for hopping, in the easiest direction": "Routes of this height span the whole plane. On the corrected potential one of them has 4 moves, of 0.7, 1.3, 1.3 and 0.7 Å, and advances by (-1.9, 3.2) Å."}, "sites_and_saddles_in_r²SCAN+rVV10": {"lowest site": {"nearest_neighbours_A": "1 Co at 2.25, 2 Si at 2.31", "height_over_the_clean_slab's_outermost_atom_A": 1.44, "most_displaced_atom_of_the_slab": "Si, by 0.15 Å", "adatom's_Bader_charge_e": -1.0, "adatom's_Hirshfeld_moment_muB": 0.0, "change_in_the_work_function_eV": -0.01, "atoms_around_the_adatom_A": "S 0.00 0.00 0.00; Co -0.57 -0.33 -2.15; Si 1.40 -1.26 -1.33; Si -0.39 1.85 -1.33; Si -2.46 -1.42 -1.49; Si 1.37 0.79 -2.94; Si -0.47 -2.45 -2.94; Si -2.36 0.82 -2.94; Co 3.26 -0.28 -2.16; Co 1.39 2.97 -2.16; Si 3.28 1.90 -1.48"}, "saddle of the hop": {"energy_over_the_lowest_site_eV": 0.242, "nearest_neighbours_A": "1 Si at 2.05, 1 Co at 2.40", "height_over_the_clean_slab's_outermost_atom_A": 1.44, "most_displaced_atom_of_the_slab": "Si, by 0.35 Å", "adatom's_Bader_charge_e": -0.97, "adatom's_Hirshfeld_moment_muB": 0.0, "change_in_the_work_function_eV": -0.07, "adatom's_rough_share_of_the_motion_along_the_path": 0.59, "atoms_around_the_adatom_A": "S 0.00 0.00 0.00; Si -0.83 0.94 -1.62; Co -0.54 -1.32 -1.93; Co 1.24 1.79 -2.00; Si 1.35 -2.50 -1.43; Si 1.32 -0.33 -2.95; Si 3.22 0.75 -1.45; Si -2.50 -2.49 -1.43; Si -2.49 -0.33 -2.93; Co -2.58 1.94 -2.35; Co 3.17 -1.39 -2.10"}, "other site 1": {"energy_over_the_lowest_site_eV": 0.01, "nearest_neighbours_A": "1 Si at 2.10, 1 Co at 2.26", "height_over_the_clean_slab's_outermost_atom_A": 1.53, "most_displaced_atom_of_the_slab": "Co, by 0.12 Å", "adatom's_Bader_charge_e": -0.97, "adatom's_Hirshfeld_moment_muB": 0.0, "change_in_the_work_function_eV": 0.06, "atoms_around_the_adatom_A": "S 0.00 0.00 0.00; Si 0.00 1.44 -1.54; Co 0.00 -0.86 -2.09; Si 1.95 -1.92 -1.51; Si -1.95 -1.92 -1.51; Si 1.85 0.28 -3.00; Si -1.86 0.28 -3.00; Co 1.86 2.47 -2.28; Co -1.87 2.47 -2.28"}, "other site 2": {"energy_over_the_lowest_site_eV": 0.212, "nearest_neighbours_A": "1 Si at 2.05, 2 Co at 2.47", "height_over_the_clean_slab's_outermost_atom_A": 1.34, "most_displaced_atom_of_the_slab": "Si, by 0.43 Å", "adatom's_Bader_charge_e": -0.98, "adatom's_Hirshfeld_moment_muB": 0.0, "change_in_the_work_function_eV": -0.14, "atoms_around_the_adatom_A": "S 0.00 0.00 0.00; Si 1.35 0.78 -1.34; Co -0.80 1.47 -1.82; Co 0.87 -1.43 -1.82; Si -0.99 -0.57 -2.89; Si -0.98 -2.71 -1.34; Si -2.84 0.50 -1.34; Co -2.81 -1.62 -2.04; Si 1.00 2.74 -2.81; Si 2.87 -0.51 -2.81; Co 3.03 1.75 -2.12; Si -0.90 3.81 -1.34; Si 2.85 -2.68 -1.34"}}, "clean_surface": {"work_function_eV": {"r²SCAN+rVV10": 5.36, "rev-vdW-DF2": 5.28, "RPBE": 5.04}}, "free_atom": {"moment_muB": {"r²SCAN+rVV10": 2.0, "rev-vdW-DF2": 2.0, "RPBE": 2.0}}, "run_times": ["r²SCAN+rVV10 relaxation of a clean slab (81 atoms): 831 s on 16 vCPUs (AMD EPYC).", "search for sites and paths on the learned potential PET-OMat-S v1.0.0 (82 atoms): 56 s on 8 vCPUs (Intel Xeon).", "r²SCAN+rVV10 single points that steer the search in the DFT code (82 atoms): 17 s on one H100.", "search for sites and paths on the learned potential PET-OMat-S v1.0.0, corrected to the DFT points so far, 3 runs (82 atoms): 119 to 267 s each on 8 vCPUs (AMD EPYC).", "r²SCAN+rVV10 points that settle a minimum, and its search for lower states, in the DFT code, 3 runs (82 atoms): 43 to 50 s each on one H100.", "r²SCAN+rVV10 points that settle a saddle, and its search for lower states, in the DFT code (82 atoms): 64 s on one H100.", "r²SCAN+rVV10 single point of a clean slab, with the search for lower states, in the DFT code (81 atoms): 349 s on 16 vCPUs (AMD EPYC).", "r²SCAN+rVV10 states of a free atom in the DFT code (1 atoms): 369 s on 8 vCPUs (AMD EPYC).", "r²SCAN+rVV10 single points for the adatom's vibrations in the DFT code, 2 runs (82 atoms): 24 to 28 s each on one H100.", "rev-vdW-DF2 relaxation of a clean slab, 2 runs (81 atoms): 42 to 301 s each on 16 vCPUs (AMD EPYC).", "rev-vdW-DF2 single point of a clean slab, with the search for lower states, in the DFT code (81 atoms): 312 s on 16 vCPUs (AMD EPYC).", "rev-vdW-DF2 states of a free atom in the DFT code (1 atoms): 130 s on 8 vCPUs (AMD EPYC).", "rev-vdW-DF2 points that settle a minimum, and its search for lower states, in the DFT code, 3 runs (82 atoms): 28 to 40 s each on one H100.", "rev-vdW-DF2 points that settle a saddle, and its search for lower states, in the DFT code (82 atoms): 36 s on one H100.", "RPBE relaxation of a clean slab, 2 runs (81 atoms): 31 to 265 s each on 16 vCPUs (AMD EPYC, Intel Xeon).", "RPBE single point of a clean slab, with the search for lower states, in the DFT code (81 atoms): 216 s on 16 vCPUs (AMD EPYC).", "RPBE states of a free atom in the DFT code (1 atoms): 31 s on 8 vCPUs (AMD EPYC).", "RPBE points that settle a minimum, and its search for lower states, in the DFT code, 3 runs (82 atoms): 27 to 52 s each on one H100.", "RPBE points that settle a saddle, and its search for lower states, in the DFT code (82 atoms): 58 s on one H100."]}